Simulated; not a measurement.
{"formula": "Hf6ZnIn2", "space_group": "P-62m", "property": "Bader charges", "method": {"name": "r²SCAN, with Bader's analysis of the density", "program": "our DFT code", "known_error": "In our tests on over 100 crystals, our DFT code's and VASP's mean charges of an element differed by 0.01 e in the median, and by about 0.3 e at most, in perchlorates, where our DFT code's match a calculation with all the electrons."}, "notes": ["A Bader charge is not an oxidation state: in a salt it's usually smaller, and in an alloy it also counts how the atoms share the space.", "Our own script averages the atoms' charges, and gives any maximum of the density on a bond between two like atoms of a non-metal or metalloid to those atoms.", "Electrons between the atoms, as in an electride, count as an atom's unless the density has a maximum there.", "The values leave out spin–orbit coupling."], "structure": {"cell": {"a": 8.002, "c": 3.446}, "sites": [["Hf", "3f", 0.3867, 0, 0], ["Hf", "3g", 0.7402, 0, 0.5], ["Zn", "1a", 0, 0, 0], ["In", "2d", "1/3", "2/3", 0.5]], "relaxed_in": "r²SCAN", "starting_structure": "a calculated one from the Alexandria database"}, "values": {"mean_charges_e": {"Hf": 0.79, "Zn": -1.78, "In": -1.48}, "mean_basin_volumes_Å3": {"Hf": 19.3, "Zn": 21.2, "In": 27.0}}, "ground_state": {"method": "r²SCAN", "program": "our DFT code", "energy_above_hull_meV_per_atom": 40, "magnetic_order": "none"}, "run_times": {"this_property": ["Our DFT code, r²SCAN single point with Bader charges (9 atoms, 686 k-points): 2.7 min on 4 vCPUs (Intel Xeon)."]}}